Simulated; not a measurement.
{"formula": "PdSbO4", "space_group": "Pnc2", "property": "altermagnetism and spin splitting", "method": {"name": "r²SCAN", "program": "dft", "known_error": "Its classing of a given order agreed with a second analysis for all 137 antiferromagnets in our tests, so it is as sure as the calculated order and structure."}, "notes": ["These values belong to the calculated collinear order, which may well not be the real one, and another order would have others.", "The values leave out spin–orbit coupling.", "The remaining notes are on the crystal's structure and ground state.", "Without a U, r²SCAN can turn an insulating oxide or halide with moments into a metal.", "r²SCAN can give a metal moments that are too large, or that the real one lacks, and can choose the wrong order."], "values": {"is_altermagnet": false, "largest_spin_moment_within_a_sphere_μB": 0.57, "best_other_order_less_best_altermagnet_meV_per_magnetic_atom": -61}, "structure": {"cell": {"a": 5.305, "b": 4.599, "c": 5.607}, "sites": [["Pd", "2a", 0, 0, 0], ["Sb", "2b", 0.5, 0, 0.3045], ["O", "4c", 0.1816, 0.227, 0.257], ["O", "4c", 0.3466, 0.7415, 0.5426]], "relaxed_in": "r²SCAN", "starting_structure": "a calculated one from the Alexandria database"}, "ground_state": {"method": "r²SCAN", "program": "dft", "energy_above_hull_meV_per_atom": 23, "magnetic_order": "antiferromagnetic"}, "notes_on_the_results": {"notes": ["In the calculated order, spins are parallel out to 4.60 Å, and opposed in all of the Pd–Pd pairs at 5.30 Å and in none at 5.61 Å. The real crystal's pattern can be another.", "It isn't an altermagnet, since a translation takes one spin's atoms to the other's, which makes the two spins' bands the same at every k-point. Of the orders that were searched, the best altermagnet lies 61 meV per Pd higher. That compares the best order of each sort on the structure and k-points of the search's rougher runs, and so leaves out what each gains by relaxing.", "The remaining notes are on the crystal's structure and ground state.", "The crystal lies 23 meV per atom above another structure of this formula, one from OQMD in space group I4_1md."]}}